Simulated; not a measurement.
{"material": "amorphous SiO₂/largely crystalline HfO₂ with an oxide layer of 50% B and 50% Ra", "family": "dipole layers between amorphous silica and largely crystalline hafnia", "design": {"dopant": "Ra", "codopant": "B", "share": 50}, "added_cations_1e14_per_cm2": {"B": 3.63, "Ra": 3.63}, "method": "Learned potentials made this structure. NEP89 quenched the two films, and PET-MAD relaxed them, and then, with every mass set to 25 u, melted the middle of the stack at 5000 K, held it at 3200 K for 4.5 ps, cooled it to 1400 K in 9 ps and then to 100 K, and relaxed it. r²SCAN at 500 eV (PAW, Γ point, dipole correction) then relaxed it for up to 12 steps, towards 0.12 eV/Å. Atoms tagged 0 stayed where the potentials put them, and those tagged 2 moved as one body. The undoped stacks' and crystalline oxides' values were calculated beforehand in the DFT code, with the same PAW files. A threshold shift is the vacuum step of a blank, which is the same stack with a layer of HfO₂, less this stack's.", "check_against_measurements": "This method missed its check: for six elements, differences between mean shifts were 0.32 V off, where 0.25 was allowed and predicting no change gives 0.44. That supports a large change's direction, and not its size. The other quantities are unchecked. No measured shift was compared for B. No measured shift was compared for Ra.", "limits": "There is no silicon channel, gate metal or fixed charge, and the layer was put at the interface by hand. The potentials have no explicit long-range electrostatics. PET-MAD's energies favour large dipoles more than r²SCAN's do, so it probably exaggerates differences between layers. The slab's free faces can set its gap. The melt's height is fixed by an assumed volume for each oxide, which the added thickness mostly repeats.", "note": "This is one small glass. Its step scatters from glass to glass by 0.6 to 1.2 V, depending on the layer, so only the mean of many is a prediction. A state's shares are as the DFT code divides it among the atoms, and another division would give other shares.", "zero_of_the_shifts": "The blank only adds HfO₂ to HfO₂, which should shift nothing, yet its vacuum step lies 0.26 ± 0.05 V from that of the stack with no layer, for an unknown cause. So the zero of these shifts is unsure by about that much, and those from the blank were mostly more negative than the measured ones.", "threshold_shift_of_all_cells_V": {"mean": -0.933, "standard_error": 0.08, "cells": 128, "mean_from_the_stack_with_no_layer": -0.669}, "r2SCAN": {"vacuum_step_hafnia_less_silica_eV": 0.416, "slab_gap_eV": 3.619, "highest_filled_state_shares": {"O": 0.95, "Si": 0.0, "Hf": 0.04, "B": 0.0, "Ra": 0.01}, "lowest_empty_state_shares": {"O": 0.68, "Si": 0.25, "Hf": 0.01, "B": 0.02, "Ra": 0.04}, "threshold_shift_V": -1.768, "largest_force_left_eV_per_angstrom": 0.054, "dopants": {"B": {"effective_coordination_number": 2.93, "oxygen_bond_angstrom": 1.37, "share_of_its_oxygens_on_Si": 0.45, "share_of_its_oxygens_on_Hf": 0.45}, "Ra": {"effective_coordination_number": 5.72, "oxygen_bond_angstrom": 2.772, "share_of_its_oxygens_on_Si": 0.11, "share_of_its_oxygens_on_Hf": 0.83}}, "Si_O_Si_bridges": 45, "oxygens_on_one_Si": 6, "O_O_bonds": 0}, "structure_from_the_learned_potentials": {"cell_angstrom": [10.5, 10.5, 29.0], "elements": "O O O O Si O O Si O Si O Si O O O O O Si Si O O Si Si Si O Si O O O Si O O O Si Si O O O Si O Si O O Si O Si O O Si O O O O O Si O O O O O O Si O Si Si O O O Si O O Si O O Hf O O O O O Hf O Hf Hf O O O Hf Hf O Hf Hf O O Hf Hf O O O O O O O O O Hf O O Hf Hf O O O O O O O Hf O O O Hf Hf Hf O Hf Hf O O O Hf O O O Hf O O O Hf O Hf O Hf O O B O Ra Ra O Ra B O O O O O B B O Ra O", "tags": "111010101100111010101010011111110101000001110000000000011001110011110001112212122212112122222111111122121221212212112121112111222212211221112122111111111111111111", "positions_angstrom": [[2.884, 5.806, 11.315], [7.766, 8.205, 9.624], [9.493, 2.325, 11.915], [5.884, 2.443, 5.39], [0.548, 2.085, 11.426], [0.564, 1.267, 5.305], [6.803, 8.732, 11.956], [8.22, 1.629, 8.19], [9.053, 6.043, 9.041], [4.508, 6.071, 11.289], [4.979, 0.571, 7.155], [3.121, 4.092, 7.573], [5.117, 9.234, 13.956], [0.629, 9.071, 9.821], [1.153, 8.763, 12.542], [8.508, 2.124, 5.15], [9.231, 9.444, 11.552], [9.2, 8.319, 5.767], [1.618, 8.219, 8.878], [8.0, 7.351, 5.161], [5.61, 0.907, 9.731], [5.835, 0.018, 8.408], [8.168, 8.29, 11.189], [1.862, 1.843, 8.667], [3.276, 1.653, 5.521], [4.481, 7.825, 8.89], [8.27, 2.036, 9.73], [2.986, 4.741, 9.087], [0.44, 5.031, 10.756], [1.881, 5.463, 10.067], [8.383, 4.451, 10.915], [1.339, 6.682, 9.212], [7.012, 6.582, 7.438], [9.397, 5.623, 10.552], [3.934, 6.487, 6.06], [3.126, 8.537, 9.416], [9.583, 1.3, 7.387], [5.411, 6.386, 5.365], [4.66, 1.943, 6.34], [0.157, 7.94, 5.118], [6.974, 6.236, 5.837], [0.843, 0.513, 11.539], [3.062, 1.325, 9.71], [8.221, 2.871, 11.101], [1.915, 0.639, 7.576], [9.534, 1.0, 5.783], [1.792, 3.168, 7.705], [2.84, 7.321, 5.2], [8.152, 7.243, 8.398], [7.395, 0.229, 8.002], [2.162, 9.77, 5.315], [4.149, 7.168, 7.501], [7.429, 4.682, 5.519], [3.195, 5.057, 6.285], [1.643, 8.293, 5.698], [4.416, 10.111, 11.579], [5.033, 6.648, 9.872], [9.048, 9.944, 5.516], [7.467, 2.858, 7.432], [8.96, 6.882, 11.526], [4.485, 2.403, 11.581], [5.243, 8.908, 12.368], [4.41, 3.12, 7.429], [1.981, 0.748, 5.93], [4.322, 1.032, 10.692], [0.739, 2.302, 9.793], [5.553, 8.977, 8.677], [1.473, 2.786, 12.523], [7.337, 3.072, 5.824], [9.196, 7.953, 7.37], [1.437, 8.235, 7.294], [0.332, 9.54, 11.348], [2.891, 2.539, 18.319], [0.434, 8.851, 20.207], [2.229, 0.469, 23.454], [0.476, 6.867, 23.878], [7.53, 8.457, 20.24], [2.232, 9.715, 21.87], [2.494, 8.11, 18.158], [5.73, 9.723, 21.866], [9.228, 0.47, 23.452], [5.729, 7.196, 22.067], [7.542, 7.21, 18.54], [5.729, 0.472, 23.451], [1.311, 4.447, 17.853], [0.825, 1.604, 16.33], [5.729, 1.946, 22.061], [5.645, 9.626, 19.781], [7.48, 8.309, 22.35], [7.48, 4.427, 23.823], [5.729, 5.722, 23.455], [0.481, 3.055, 22.352], [3.98, 4.426, 23.827], [7.504, 5.832, 20.036], [4.173, 7.078, 17.639], [7.808, 2.013, 18.427], [3.332, 2.77, 14.996], [0.55, 3.256, 20.147], [8.976, 5.89, 17.879], [4.196, 8.63, 16.048], [0.479, 4.425, 23.823], [9.23, 7.191, 22.057], [9.568, 0.958, 18.714], [7.482, 6.869, 23.877], [8.889, 8.681, 18.057], [7.48, 3.059, 22.349], [2.229, 7.188, 22.064], [5.213, 3.189, 18.362], [3.978, 8.307, 22.354], [9.266, 4.731, 19.696], [7.48, 9.677, 23.825], [0.478, 9.675, 23.821], [7.461, 3.32, 20.018], [2.229, 1.938, 22.062], [4.072, 8.374, 20.324], [3.831, 5.719, 19.267], [3.977, 6.868, 23.882], [5.717, 4.744, 19.693], [9.23, 1.941, 22.063], [5.825, 8.359, 18.176], [4.124, 0.192, 19.209], [1.979, 4.858, 19.757], [3.979, 3.058, 22.352], [1.553, 2.244, 14.557], [7.212, 0.413, 19.501], [9.154, 9.748, 19.712], [2.229, 5.718, 23.456], [5.729, 4.474, 21.868], [3.979, 1.618, 23.878], [3.981, 9.676, 23.827], [0.8, 2.12, 18.242], [7.478, 1.62, 23.876], [9.227, 9.719, 21.867], [3.882, 5.904, 16.122], [2.385, 9.429, 19.674], [9.23, 4.468, 21.866], [0.479, 1.616, 23.881], [6.056, 5.828, 17.918], [10.394, 4.966, 16.627], [1.518, 0.279, 18.554], [9.229, 5.721, 23.45], [3.964, 3.36, 20.274], [0.48, 8.304, 22.349], [2.232, 4.467, 21.871], [0.459, 3.926, 15.003], [5.505, 3.301, 11.717], [9.382, 3.39, 18.002], [0.536, 9.083, 16.55], [5.706, 4.132, 15.741], [4.664, 7.357, 12.278], [2.198, 5.758, 14.118], [4.062, 8.778, 14.75], [6.778, 2.796, 11.869], [0.482, 6.605, 15.802], [0.383, 5.897, 20.016], [1.686, 0.118, 14.101], [5.254, 4.692, 11.774], [3.989, 2.901, 18.968], [1.89, 9.418, 13.545], [6.868, 1.882, 16.761], [4.388, 0.785, 16.648], [2.844, 8.549, 14.088]]}, "structure_after_r2SCAN": {"cell_angstrom": [10.5, 10.5, 29.0], "elements": "O O O O Si O O Si O Si O Si O O O O O Si Si O O Si Si Si O Si O O O Si O O O Si Si O O O Si O Si O O Si O Si O O Si O O O O O Si O O O O O O Si O Si Si O O O Si O O Si O O Hf O O O O O Hf O Hf Hf O O O Hf Hf O Hf Hf O O Hf Hf O O O O O O O O O Hf O O Hf Hf O O O O O O O Hf O O O Hf Hf Hf O Hf Hf O O O Hf O O O Hf O O O Hf O Hf O Hf O O B O Ra Ra O Ra B O O O O O B B O Ra O", "tags": "111010101100111010101010011111110101000001110000000000011001110011110001112212122212112122222111111122121221212212112121112111222212211221112122111111111111111111", "positions_angstrom": [[2.901, 5.787, 11.308], [7.732, 8.19, 9.624], [9.508, 2.263, 11.902], [5.884, 2.443, 5.39], [0.565, 2.01, 11.412], [0.564, 1.267, 5.305], [6.773, 8.744, 11.983], [8.22, 1.629, 8.19], [9.055, 6.049, 9.042], [4.52, 6.057, 11.272], [4.979, 0.571, 7.155], [3.121, 4.092, 7.573], [4.994, 9.188, 13.982], [0.534, 8.922, 9.783], [1.123, 8.621, 12.431], [8.508, 2.124, 5.15], [9.196, 9.423, 11.54], [9.2, 8.319, 5.767], [1.609, 8.153, 8.875], [8.0, 7.351, 5.161], [5.606, 0.905, 9.724], [5.835, 0.018, 8.408], [8.117, 8.281, 11.201], [1.862, 1.843, 8.667], [3.276, 1.653, 5.521], [4.463, 7.83, 8.895], [8.276, 2.029, 9.72], [3.026, 4.674, 9.109], [0.444, 5.07, 10.75], [1.907, 5.423, 10.07], [8.416, 4.417, 10.905], [1.428, 6.586, 9.102], [7.012, 6.582, 7.438], [9.392, 5.624, 10.56], [3.934, 6.487, 6.06], [3.099, 8.529, 9.424], [9.583, 1.3, 7.387], [5.411, 6.386, 5.365], [4.66, 1.943, 6.34], [0.157, 7.94, 5.118], [6.974, 6.236, 5.837], [0.827, 0.427, 11.408], [3.067, 1.317, 9.694], [8.244, 2.842, 11.108], [1.915, 0.639, 7.576], [9.534, 1.0, 5.783], [1.792, 3.168, 7.705], [2.84, 7.321, 5.2], [8.152, 7.243, 8.398], [7.395, 0.229, 8.002], [2.162, 9.77, 5.315], [4.149, 7.168, 7.501], [7.429, 4.682, 5.519], [3.195, 5.057, 6.285], [1.643, 8.293, 5.698], [4.414, 10.107, 11.576], [5.026, 6.646, 9.85], [9.048, 9.944, 5.516], [7.467, 2.858, 7.432], [8.893, 6.862, 11.531], [4.496, 2.416, 11.54], [5.203, 8.89, 12.403], [4.41, 3.12, 7.429], [1.981, 0.748, 5.93], [4.318, 1.024, 10.694], [0.738, 2.303, 9.778], [5.53, 8.982, 8.659], [1.521, 2.668, 12.488], [7.337, 3.072, 5.824], [9.196, 7.953, 7.37], [1.437, 8.235, 7.294], [0.297, 9.454, 11.306], [2.923, 2.231, 18.4], [0.512, 8.493, 20.21], [2.307, 0.083, 23.45], [0.554, 6.482, 23.874], [7.595, 8.079, 20.235], [2.31, 9.33, 21.866], [2.529, 7.719, 18.199], [5.808, 9.337, 21.862], [9.306, 0.085, 23.448], [5.807, 6.81, 22.063], [7.605, 6.839, 18.543], [5.807, 0.087, 23.446], [1.39, 4.123, 17.83], [0.984, 1.271, 16.321], [5.807, 1.56, 22.056], [5.724, 9.272, 19.77], [7.558, 7.924, 22.346], [7.558, 4.042, 23.819], [5.806, 5.337, 23.451], [0.558, 2.67, 22.348], [4.058, 4.041, 23.822], [7.578, 5.468, 20.063], [4.236, 6.775, 17.685], [7.927, 1.63, 18.412], [3.33, 2.628, 14.946], [0.624, 2.871, 20.148], [8.988, 5.469, 17.876], [4.039, 8.46, 16.041], [0.557, 4.04, 23.819], [9.308, 6.805, 22.053], [9.667, 0.538, 18.663], [7.56, 6.484, 23.873], [8.975, 8.271, 18.056], [7.558, 2.674, 22.345], [2.307, 6.803, 22.06], [5.256, 2.827, 18.337], [4.056, 7.922, 22.35], [9.334, 4.351, 19.704], [7.557, 9.292, 23.821], [0.556, 9.289, 23.816], [7.534, 2.95, 19.993], [2.307, 1.553, 22.058], [4.166, 8.002, 20.311], [3.896, 5.351, 19.269], [4.055, 6.483, 23.878], [5.797, 4.374, 19.695], [9.308, 1.556, 22.058], [5.904, 8.037, 18.123], [4.212, -0.158, 19.227], [2.051, 4.469, 19.738], [4.056, 2.673, 22.348], [1.575, 2.006, 14.565], [7.305, 0.039, 19.483], [9.228, 9.351, 19.691], [2.306, 5.333, 23.451], [5.806, 4.088, 21.864], [4.056, 1.233, 23.874], [4.058, 9.291, 23.823], [0.875, 1.745, 18.246], [7.556, 1.234, 23.871], [9.304, 9.333, 21.863], [4.02, 5.721, 16.094], [2.461, 9.061, 19.669], [9.308, 4.082, 21.862], [0.557, 1.231, 23.877], [6.111, 5.47, 17.95], [10.444, 4.648, 16.64], [1.628, -0.078, 18.546], [9.307, 5.336, 23.445], [4.083, 2.997, 20.294], [0.558, 7.919, 22.345], [2.309, 4.082, 21.867], [0.394, 3.598, 14.982], [5.529, 3.298, 11.666], [9.498, 2.999, 18.027], [0.652, 8.809, 16.526], [5.76, 3.847, 15.803], [4.689, 7.323, 12.265], [2.274, 5.429, 14.158], [3.947, 8.61, 14.746], [6.789, 2.769, 11.842], [0.509, 6.274, 15.817], [0.452, 5.505, 20.015], [1.728, -0.07, 13.973], [5.303, 4.686, 11.705], [4.064, 2.555, 18.992], [1.885, 9.214, 13.456], [7.025, 1.577, 16.737], [4.449, 0.551, 16.688], [2.777, 8.3, 14.018]]}, "run_times": ["melt and quench of 2 cells with the learned potential PET-MAD, 64 runs (162 atoms): 3,363 to 5,382 s each on 4 vCPUs (AMD EPYC).", "r²SCAN relaxation, 128 runs (162 atoms): 277 to 1,927 s each on 16 vCPUs (AMD EPYC, Intel Xeon).", "HSE06 single point, 4 runs (162 atoms): 402 to 919 s each on 16 vCPUs (AMD EPYC, Intel Xeon)."]}